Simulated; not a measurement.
{"formula": "Ag6Mn3Cl14", "space_group": "P3", "property": "magnetic ground state among collinear orders", "method": {"name": "r²SCAN+U (U = 1.7 eV on Mn)", "program": "dft", "known_error": "On oxides and halides with a U in our tests, it told rightly whether a magnet has a net moment or is an antiferromagnet in 158 of 184, missed measured ordered moments by 0.3 μB on average, and gave an order to 10 of 11 that really have none. Its competing phases and elements may have used any of our builds. Put on one zero, their energies agreed within 0.13 meV per atom in nine of ten, but about one magnetic run in fifty ended in another state."}, "notes": ["The moments are spins alone, and a site's is that within a sphere whose radius is about 0.4 of its atom's shortest bond.", "A label such as Ag1 counts that element's sites, in the structure's order.", "The polarisation is averaged over about 0.1 eV."], "caution": "Some of these results are doubtful; see the notes after them.", "structure": {"cell": {"a": 10.075, "c": 6.294}, "sites": [["Ag", "3d", 0.0524, 0.4595, 0], ["Ag", "3d", 0.2616, 0.2094, 0.5027], ["Mn", "1a", 0, 0, 0.0825], ["Mn", "1b", "1/3", "2/3", 0.5855], ["Mn", "1c", "2/3", "1/3", 0.5102], ["Cl", "1a", 0, 0, 0.7082], ["Cl", "1b", "1/3", "2/3", 0.2147], ["Cl", "3d", 0.065, 0.2372, 0.2488], ["Cl", "3d", 0.168, 0.7372, 0.7637], ["Cl", "3d", 0.437, 0.1643, 0.744], ["Cl", "3d", 0.493, 0.3882, 0.2756]], "relaxed_in": "r²SCAN+U (U = 1.7 eV on Mn)", "starting_structure": "a calculated one from the Alexandria database"}, "values": {"magnetic_order": "ferromagnetic", "kind_of_order_is_decided_in_this_method": true, "net_moment_μB_per_formula_unit": 13.0, "magnetisation_T": 0.27, "site_moments_μB": {"Ag1": -0.13, "Ag2": -0.16, "Mn1": 4.32, "Mn2": 4.31, "Mn3": 4.47, "Cl1": -0.03, "Cl5": -0.07, "Cl6": -0.07}, "spin_polarisation_at_fermi_level_percent": 79, "whole_band_gap_of_the_insulating_spin_eV": 3.28, "list_of_orders": [{"order": "parallel spins", "energy_meV_per_magnetic_atom": 0}, {"order": "spins opposed in all of the Mn2–Mn3 pairs at 5.84 Å, none of the Mn1–Mn1 pairs at 6.29 Å and none of the Mn1–Mn3 pairs at 6.41 Å", "energy_meV_per_magnetic_atom": 9.4}, {"order": "spins opposed in none of the Mn2–Mn3 pairs at 5.84 Å, none of the Mn1–Mn1 pairs at 6.29 Å and all of the Mn1–Mn3 pairs at 6.41 Å", "energy_meV_per_magnetic_atom": 15.0}]}, "ground_state": {"method": "r²SCAN+U", "program": "dft", "energy_above_hull_meV_per_atom": 45}, "notes_on_the_results": {"notes": ["By their coarse meshes of k-points, the list's energies can be several meV off.", "This is the lowest state found from 20 collinear starts. The list's distances and energies, per Mn, are from rougher runs with fewer k-points, on the structure relaxed from parallel spins. With the full k-points, and relaxed only where that promised a gain, the best other state lies 9.6 meV per Mn higher. The list leaves out further states, from +15.5 up.", "The Mn ions lie on a symmetry axis and, by a rough count from the net moment, may have their d level partly filled. Uniform strains that split it led to no clearly lower state, but no run started from a Jahn–Teller distortion that alternates from ion to ion. So r²SCAN+U could have missed a gap that needs such a distortion, or an order of the orbitals or charges.", "The electrons with a U may settle in several states, and this is the lowest that a search found in this cell.", "The ground state's Fermi level lies about 0.3 eV below a gap of about 2.7 eV, with 2 holes between them for every 23 atoms. It is a half-metal, with its gap in the minority spin. The polarisation's average reaches an edge of that gap, so the polarisation isn't a half-metal's 100% in the other spin, and the crystal may only be near one.", "The crystal comes out as a metal with its U, which suits insulators: a U favours moments, and an order of charges or orbitals that would open a gap can be missed."]}}